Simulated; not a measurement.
{"formula": "Cr2Se9", "space_group": "C2/c", "property": "relaxed structure and formation energy", "method": {"name": "r²SCAN+rVV10", "program": "dft", "known_error": "On crystals of molecules or chains in our tests, it missed measured formation enthalpies by 0.07 eV per atom and volumes by 3% on average. Its competing phases and elements may have used any of our builds. Put on one zero, their energies agreed within 0.13 meV per atom in nine of ten, but about one magnetic run in fifty ended in another state."}, "notes": ["DFT took every step of the relaxation. No distortion of lower symmetry was looked for, except any that an order of spins or orbitals brings, so the crystal may be unstable against one.", "The hull is built from a list of measured and predicted phases of these elements, in the same method. Most of those were relaxed by a learned potential and then loosely by DFT, which in a few left the potential's cell as it was.", "In our tests the cohesive energies of 22 transition metals missed by 0.4 eV per atom on average, and a compound carries its elements' errors in proportion.", "A label such as Se1 counts that element's sites, in the structure's order.", "The formation energy is relative to antiferromagnetic bcc Cr and trigonal Se.", "Its gap is called direct or indirect in the zone of the magnetic cell, which is twice as large as the crystal's primitive cell and folds its bands.", "Without a U, the gap in r²SCAN+rVV10 of a compound with moments on an open d shell can be several times too narrow.", "r²SCAN+rVV10 can choose the wrong magnetic order, or give one to a crystal that really has none."], "caution": "Some of these results are doubtful; see the notes after them.", "structure": {"cell": {"a": 10.744, "b": 12.004, "c": 8.559, "beta": 92.95}, "sites": [["Cr", "8f", 0.1198, 0.2328, 0.4399], ["Se", "4e", 0, 0.101, 0.25], ["Se", "8f", 0.0752, 0.1562, 0.9668], ["Se", "8f", 0.0854, 0.3373, 0.0573], ["Se", "8f", 0.189, 0.3434, 0.6776], ["Se", "8f", 0.2401, 0.4118, 0.4353]], "relaxed_in": "r²SCAN+rVV10", "before_relaxation": {"source": "a guess, made by putting other elements into another crystal's structure, and relaxing or resizing it with learned potentials", "space_group": "C2/c", "cell": {"a": 10.563, "b": 13.118, "c": 8.475, "beta": 99.15}, "sites": [["Cr", "8f", 0.1307, 0.2303, 0.4192], ["Se", "4e", 0, 0.092, 0.25], ["Se", "8f", 0.0555, 0.1491, 0.9731], ["Se", "8f", 0.0983, 0.2996, 0.12], ["Se", "8f", 0.1708, 0.3319, 0.6664], ["Se", "8f", 0.2298, 0.403, 0.4406]]}}, "values": {"formation_energy_eV_per_atom": -0.221, "energy_above_hull_meV_per_atom": 158, "cohesive_energy_eV_per_atom": 3.11, "band_gap_eV": 0.66, "gap_is_direct": true, "least_direct_gap_eV": 0.66, "density_g_per_cm3": 4.91, "volume_Å3_per_atom": 25.05, "magnetic_order": "antiferromagnetic", "kind_of_order_is_decided_in_this_method": true, "net_moment_μB_per_formula_unit": 0.0, "dimensions_of_bonding": 1, "is_polar": false, "nearest_neighbours_Å": {"Se–Se": 2.31, "Cr–Se": 2.46}, "neighbours": {"Cr": "7 Se at 2.46 to 2.57 Å and 1 Cr at 2.96 Å", "Se1": "2 Cr at 2.57 Å and 2 Se at 2.68 Å", "Se2": "2 Se at 2.31 and 2.68 Å and 1 Cr at 2.46 Å", "Se3": "1 Se at 2.31 Å and 1 Cr at 2.54 Å (Se–Se–Cr 61°)", "Se4": "1 Se at 2.32 Å and 2 Cr at 2.51 Å", "Se5": "1 Se at 2.32 Å and 2 Cr at 2.50 and 2.51 Å"}, "lowest_mixture_of_other_formulas": [{"formula": "Se", "share_of_atoms": 0.545}, {"formula": "Cr2Se3", "space_group": "R-3", "share_of_atoms": 0.455, "formation_energy_eV_per_atom": -0.834, "structure_is_from": "the Materials Project"}], "energy_above_that_mixture_meV_per_atom": 158, "lower_form_from_a_second_start": {"space_group": "C2/c", "cell": {"a": 10.866, "b": 14.266, "c": 7.907, "beta": 95.54}, "sites": [["Cr", "8f", 0.1089, 0.1963, 0.4185], ["Se", "4e", 0, 0.0686, 0.25], ["Se", "8f", 0.0729, 0.1326, 0.959], ["Se", "8f", 0.1079, 0.271, 0.1227], ["Se", "8f", 0.1683, 0.33, 0.6176], ["Se", "8f", 0.2542, 0.4181, 0.413]]}}, "notes_on_the_results": {"notes": ["The crystal's relaxation moved far from the starting structure.", "Through its 7 Se, Cr shares a face with 1 Cr, and a corner with 1 Cr.", "The strongest bonds, judged by their lengths, form chains, and the shortest contact between those is Se–Se at 3.49 Å.", "Started from a learned potential's guess instead, DFT relaxes the crystal into another form, with space group C2/c and 27.73 Å³ per atom, which is 7 meV per atom lower, and which the energy above the hull doesn't count. That form is antiferromagnetic, with moments of up to 2.36 μB within atomic spheres.", "Neighbours in that form: Cr has 7 Se at 2.46 to 2.58 Å. Se1 has 2 Cr at 2.49 Å and 2 Se at 2.67 Å. Se2 has 2 Se at 2.37 and 2.67 Å and 1 Cr at 2.46 Å. Se3 has 1 Se at 2.37 Å and 2 Cr at 2.57 and 2.58 Å. Se4 has 1 Se at 2.32 Å and 2 Cr at 2.49 and 2.52 Å. Se5 has 1 Se at 2.32 Å and 1 Cr at 2.50 Å (Se–Se–Cr 62°). The shortest Cr–Cr distance is 3.39 Å.", "In that form the strongest bonds, judged by their lengths, form chains, and the shortest contact between those is Se–Se at 3.37 Å.", "The other values and the later notes are of the crystal, and not of that form.", "Another structure of this formula, one built by analogy with a form of V₂Se₉, in space group C2/c too, is level with the crystal, and has nearly the same volume."]}, "run_times": {"relaxation_and_ground_state": ["The learned potential PET-OMat, first guess at the structure, which DFT may not use (22 atoms): 12 s on 4 vCPUs (Intel Xeon).", "r²SCAN+rVV10 single point, 39 runs (spin-polarised): from 10 s (22 atoms, 24 k-points, light settings) to 96 s (22 atoms, 75 k-points, light settings) on 16 vCPUs, summing to 17 min.", "r²SCAN+rVV10 single point, 2 runs (22 atoms, light settings): 18 s (24 k-points) and 18 s (3×3×3 k-mesh) on 4 vCPUs (Intel Xeon).", "r²SCAN+rVV10 relaxation, 14 runs (spin-polarised): from 10 s (22 atoms, 24 k-points, 2 steps) to 4.3 min (22 atoms, 60 k-points, 16 steps) on 16 vCPUs, summing to 19 min.", "r²SCAN+rVV10 single point with band energies, 3 runs (44 atoms, 48 k-points, spin-polarised): from 48 s (bands at 10 k-points) to 2.2 min (bands at 75 k-points) on 16 vCPUs (AMD EPYC), summing to 3.9 min.", "Together these used 11 vCPU-hours."]}}